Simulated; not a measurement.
{"formula": "KAgCO3", "space_group": "Ibca", "property": "dielectric response", "method": {"name": "r²SCAN perturbation theory, at 0 K", "program": "dft", "known_error": "In our tests against measurements, in r²SCAN, electronic permittivities under 5, in transition metals' compounds, were typically 10% off (4 crystals), and static ones under 20 were 4% off (85, mostly measured at room temperature)."}, "notes": ["The indices and the reflectance, at normal incidence, hold well below the gap and above the vibrations, and the polarisability is by Clausius and Mossotti's relation. A single permittivity is a mean over directions, and the single index and the reflectance follow from the mean electronic permittivity. The principal indices are listed lowest first, and the birefringence is their spread.", "Tensors have x along a and y in the plane of a and b, and a Born tensor is that of the atom at its site's listed position, with a row for each direction of the field. An element's sites are numbered in the structure's order.", "The listed frequencies are harmonic, at Γ and transverse, with each degenerate set given once. Stability away from Γ wasn't calculated.", "The remaining notes are on the crystal's structure and ground state.", "r²SCAN puts Cu's and Ag's filled d levels too high, so such a compound's gap is typically 0.8 to 1.5 eV too narrow, and can close."], "values": {"static_permittivity": 6.15, "electronic_permittivity": 3.27, "ionic_permittivity": 2.88, "refractive_index": 1.81, "principal_refractive_indices": [1.783, 1.809, 1.831], "birefringence": 0.048, "reflectance_below_the_gap": 0.083, "electronic_polarisability_Å3_per_formula_unit": 8.84, "static_permittivity_tensor": [[6.03, 0, 0], [0, 6.88, 0], [0, 0, 5.53]], "electronic_permittivity_tensor": [[3.27, 0, 0], [0, 3.35, 0], [0, 0, 3.18]], "born_charges_e": [{"site": "K", "mean": 1.27, "tensor": [[1.19, -0.03, 0], [0.01, 1.16, 0], [0, 0, 1.46]]}, {"site": "Ag", "mean": 1.01, "tensor": [[0.91, 0, 0.2], [0, 0.93, 0], [0.24, 0, 1.18]]}, {"site": "C", "mean": 2.18, "tensor": [[1.91, 1.49, 0], [1.25, 1.64, 0], [0, 0, 2.99]]}, {"site": "O1", "mean": -1.57, "tensor": [[-0.99, -0.21, 0], [-0.19, -0.91, 0], [0, 0, -2.81]]}, {"site": "O2", "mean": -1.44, "tensor": [[-1.51, 0.66, -0.31], [0.56, -1.41, 0.25], [-0.57, 0.48, -1.41]]}], "infrared_active_frequencies_cm-1": [62, 67, 68, 109, 109, 127, 136, 146, 158, 166, 178, 189, 190, 202, 260, 320, 364, 697, 732, 745, 834, 835, 1088, 1363, 1380, 1473], "permittivity_that_each_adds": [0.16, 0.13, 0.01, 0.03, 0.0, 0.01, 0.08, 0.77, 0.02, 0.38, 0.16, 0.51, 0.11, 0.0, 0.01, 0.02, 0.18, 0.0, 0.0, 0.0, 0.01, 0.01, 0.0, 0.08, 0.06, 0.12], "other_optical_frequencies_cm-1": [48, 53, 59, 61, 70, 75, 99, 99, 115, 116, 129, 135, 137, 142, 147, 148, 168, 177, 180, 203, 208, 213, 223, 266, 283, 310, 319, 361, 692, 693, 695, 730, 747, 834, 835, 1081, 1085, 1086, 1367, 1373, 1461, 1462, 1554], "highest_polar_longitudinal_frequency_cm-1": 1559}, "structure": {"cell": {"a": 5.686, "b": 5.882, "c": 20.579}, "sites": [["K", "8e", 0, 0.25, 0.1807], ["Ag", "8d", 0.25, 0.1351, 0], ["C", "8e", 0, 0.25, 0.3727], ["O", "8e", 0, 0.25, 0.3108], ["O", "16f", 0.1431, 0.115, 0.9028]], "relaxed_in": "r²SCAN", "starting_structure": "a measured one from the Crystallography Open Database"}, "ground_state": {"method": "r²SCAN", "program": "dft", "energy_above_hull_meV_per_atom": 0, "magnetic_order": "none"}, "notes_on_the_results": {"notes": ["Of the 2.88 that the ions add to the mean permittivity, 0.77 comes from the vibration at 146 cm⁻¹ (kinetic energy 48% O and 43% K), 0.51 from that at 189 cm⁻¹ (62% O and 29% K) and 0.38 from that at 166 cm⁻¹ (50% K and 43% O). The lowest vibration that adds 0.1 or more is at 62 cm⁻¹ (63% Ag, 18% O and 16% K), and adds 0.16. The polar vibrations' mean frequency, weighted by what each adds and taken over inverse squares, is 135 cm⁻¹.", "The lowest optical vibration's kinetic energy is 69% Ag, 17% O and 10% K, and the highest one's 71% C and 29% O.", "The structure's symmetry forbids piezoelectricity."]}, "run_times": {"this_property": ["r²SCAN DFPT Γ-point phonons, permittivity and Born charges with their ground state (24 atoms, 48 k-points, further k-points of its own for the field's response): 71 s on 16 vCPUs (Intel Xeon)."]}}